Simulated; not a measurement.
{"formula": "CsNaAl2Cl8", "space_group": "R-3", "property": "spin–orbit splittings at the band edges", "method": {"name": "r²SCAN with spin–orbit coupling", "program": "dft", "known_error": "In our tests on 11 semiconductors with no atom heavier than tellurium, r²SCAN's split-off energies were typically 5% under the measured ones (in Carrier and Wei, arXiv:cond-mat/0403409), while its gaps are usually too narrow, and its spin splittings have had only one test against measurement (Sakano et al., arXiv:1205.3005)."}, "notes": ["The bands, and so the gap, were made self-consistent with spin–orbit coupling, with no atom moved.", "The crystal has an inversion, which with time reversal keeps every level twofold, so no band's spins are split.", "The remaining notes are on the crystal's structure and ground state.", "The gap of a halide in r²SCAN+rVV10 is typically 25 to 35% too narrow, by our tests."], "values": {"r²SCAN_gap_without_the_coupling_eV": 6.34, "r²SCAN_gap_with_the_coupling_eV": 6.31, "valence_top_at": "Γ", "conduction_bottom_at": "Γ", "valence_spin_splitting_meV": 0, "valence_spin_splitting_coefficient_α_eV_Å": 0, "conduction_spin_splitting_meV": 0, "conduction_spin_splitting_coefficient_α_eV_Å": 0}, "structure": {"cell": {"a": 6.426, "c": 27.564}, "sites": [["Cs", "3a", 0, 0, 0], ["Na", "3b", 0, 0, 0.5], ["Al", "6c", 0, 0, 0.25], ["Cl", "6c", 0, 0, 0.3278], ["Cl", "18f", 0.0164, 0.3254, 0.7744]], "relaxed_in": "r²SCAN+rVV10", "starting_structure": "a calculated one from the Alexandria database"}, "ground_state": {"method": "r²SCAN+rVV10", "program": "dft", "energy_above_hull_meV_per_atom": 0, "magnetic_order": "none"}, "notes_on_the_results": {"notes": ["Without the coupling, neither edge is a threefold level that lies clear of the other bands, so no split-off energy is given."]}, "run_times": {"this_property": ["r²SCAN single point, 2 runs (12 atoms): 11 s (32 k-points) and 14 s (196 k-points) on 4 vCPUs (Intel Xeon).", "r²SCAN single point with band energies, 2 runs (12 atoms, 32 k-points): 14 s (bands at 50 k-points) and 22 s (bands at 27 k-points) on 4 vCPUs.", "r²SCAN+SOC single point with band energies (12 atoms, 32 k-points, with a search for the band edges over many further k-points): 5 s on 16 vCPUs (AMD EPYC).", "Together these used 5.4 vCPU-minutes."]}}